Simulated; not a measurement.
{"formula": "K4Al3Si3O12Cl", "space_group": "P-43n", "property": "spin–orbit splittings at the band edges", "method": {"name": "r²SCAN with spin–orbit coupling", "program": "dft", "known_error": "In our tests on 11 semiconductors with no atom heavier than tellurium, r²SCAN's split-off energies were typically 5% under the measured ones (in Carrier and Wei, arXiv:cond-mat/0403409), while its gaps are usually too narrow, and its spin splittings have had only one test against measurement (Sakano et al., arXiv:1205.3005)."}, "notes": ["The bands, and so the gap, were made self-consistent with spin–orbit coupling, with no atom moved.", "The remaining notes are on the crystal's structure and ground state.", "The gap in r²SCAN is typically 20 to 30% too narrow, by our tests."], "structure": {"cell": {"a": 9.283}, "sites": [["K", "8e", 0.1878, 0.1878, 0.1878], ["Al", "6c", 0.25, 0.5, 0], ["Si", "6d", 0.25, 0, 0.5], ["O", "24i", 0.0207, 0.3557, 0.6536], ["Cl", "2a", 0, 0, 0]], "relaxed_in": "r²SCAN", "starting_structure": "a calculated one from the Materials Project"}, "values": {"r²SCAN_gap_without_the_coupling_eV": 5.2, "r²SCAN_gap_with_the_coupling_eV": 5.2, "valence_top_at": "Γ", "conduction_bottom_at": "Γ", "valence_spin_splitting_meV": 0, "valence_spin_splitting_coefficient_α_eV_Å": "under 0.05", "conduction_spin_splitting_meV": 0, "conduction_spin_splitting_coefficient_α_eV_Å": "under 0.05"}, "ground_state": {"method": "r²SCAN", "program": "dft", "energy_above_hull_meV_per_atom": 3, "magnetic_order": "none"}, "notes_on_the_results": {"notes": ["Without the coupling, neither edge is a threefold level that lies clear of the other bands, so no split-off energy is given.", "Spins at the valence edge: the band's two branches lie within 1 meV of each other. Near Γ they have no splitting that is linear in k, or one with a coefficient under 0.05 eV Å.", "Spins at the conduction edge: the band's two branches lie within 1 meV of each other. Near Γ they have no splitting that is linear in k, or one with a coefficient under 0.05 eV Å."]}, "run_times": {"this_property": ["r²SCAN+SOC single point with band energies (46 atoms, 3×3×3 k-mesh, with a search for the band edges over many further k-points): 2.6 min on 16 vCPUs (AMD EPYC)."]}}